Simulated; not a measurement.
{"formula": "Nb2PdSi2", "space_group": "C2/m", "property": "plasma frequency and Fermi velocity", "method": {"name": "r²SCAN", "program": "The DFT code and BoltzTraP2 26.3.1", "known_error": "In our tests on 28 metals, its plasma frequencies missed the measured ones by 13% in the median and were mostly too high, most of all in the magnets Fe and FeSn, at 1.7 and 2.6 times the measured."}, "notes": ["BoltzTraP2 interpolated the bands from 7948 irreducible k-points. The sums over the Fermi surface are at 300 K, without spin–orbit coupling. The plasma frequency is Drude's, unscreened. All electrons are taken to have one mean free path λ, which isn't calculated. Correlations that make electrons heavier are left out."], "structure": {"cell": {"a": 10.244, "b": 3.702, "c": 9.344, "beta": 119.84}, "sites": [["Nb", "4i", 0.0311, 0, 0.1872], ["Nb", "4i", 0.1985, 0, 0.6012], ["Pd", "4i", 0.2934, 0, 0.1451], ["Si", "4i", 0.3692, 0, 0.938], ["Si", "4i", 0.469, 0, 0.608]], "relaxed_in": "r²SCAN", "starting_structure": "a calculated one from the Open Quantum Materials Database"}, "values": {"plasma_frequency_eV": 2.19, "rms_fermi_velocity_1e5_m_per_s": 3.76, "resistivity_times_mean_free_path_1e-16_ohm_m2": 40.9, "lowest_plasma_frequency_eV": 1.85, "highest_plasma_frequency_eV": 2.52, "resistivity_times_mean_free_path_along_best_axis_1e-16_ohm_m2": 31.5, "resistivity_times_mean_free_path_along_worst_axis_1e-16_ohm_m2": 58.4}, "ground_state": {"method": "r²SCAN", "program": "dft", "energy_above_hull_meV_per_atom": 38, "magnetic_order": "none"}, "notes_on_the_results": {"notes": ["The plasma frequency is 2.52 eV at 10° from [101], 2.13 along b and 1.85 at 4° from [10−1], with a root mean square of 2.19. On their own k-mesh, these sums have 0.20 states per eV and atom at the Fermi level.", "The resistivity times λ is 31.5 × 10⁻¹⁶ Ω m² at 11° from [101], 40.7 along b and 58.4 at 5° from [10−1], with a harmonic mean of 40.9."]}, "run_times": {"this_property": ["r²SCAN single point with band energies, 14 runs (10 atoms, 384 k-points): from 9 s (bands at 148 k-points) to 40 s (bands at 1,443 k-points) on 16 vCPUs (AMD EPYC), summing to 5.0 min.", "BoltzTraP2, band interpolation and Boltzmann transport, 4 runs (10 atoms, 6 bands): from 4 s (148 irreducible k-points) to 46 s (2,886 irreducible k-points) on 4 vCPUs (AMD EPYC), summing to 61 s.", "BoltzTraP2, band interpolation and Boltzmann transport (10 atoms, 6 bands, 7,948 irreducible k-points): 7.3 min on 32 vCPUs (AMD EPYC).", "Together these used 5.3 vCPU-hours."]}}